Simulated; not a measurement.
{"formula": "Ni2SiO4", "space_group": "Fd-3m", "property": "magnetic ordering temperature, exchange couplings and magnons", "method": {"name": "r²SCAN+U (U = 2.4 eV on Ni) fit to collinear orders' energies, with a classical Monte Carlo", "program": "The DFT code and UppASD 6.0.2", "known_error": "On oxides and fluorides with a U it was mostly too low, and came within a quarter of the measured ordering temperature for 7 of 9 in our first test but only 1 of 11 in a second, where it gave 0.1 to 2 times the measured one, and it was far too high for a ferromagnetic iodide."}, "notes": ["These values belong to the calculated collinear order, which may well not be the real one, and another order would have others.", "The couplings are from the energies of collinear orders, with the relaxed crystal held. 11 runs were made, in cells of up to 28 atoms. The k-meshes have 32 to 64 points.", "The model leaves out anisotropy, which can hold a collinear order against a small gain.", "The Curie–Weiss temperature is much rougher than an ordering temperature, and can have the wrong sign where couplings compete.", "A coupling's neighbours are the number of such pairs that an atom of its first site has, on average.", "With the same couplings, quantum spins S would have mean-field and Curie–Weiss temperatures (S + 1)/S times as large as these classical ones.", "With a U the couplings and magnons may still be too strong. Classical spins order too low, which can hide that in the temperature.", "The remaining notes are on the crystal's structure and ground state.", "The measured crystal that matches it was made under high pressure, and may be only metastable at normal pressure.", "In our tests on oxides of divalent Mn or Ni, the gap in r²SCAN with a U was mostly too narrow, by up to 1.8 eV.", "r²SCAN+U can choose the wrong magnetic order, or give one to a crystal that really has none."], "caution": "Some of these results are doubtful; see the notes after them.", "structure": {"origin_choice": 2, "cell": {"a": 8.057}, "sites": [["Ni", "16c", 0, 0, 0], ["Si", "8b", 0.375, 0.375, 0.375], ["O", "32e", 0.2563, 0.2563, 0.2563]], "relaxed_in": "r²SCAN+U (U = 2.4 eV on Ni)", "starting_structure": "a measured one from the Crystallography Open Database"}, "values": {"neel_temperature_K": null, "mean_field_temperature_K": null, "curie_weiss_temperature_K": 11, "model_keeps_the_order": false, "magnon_bandwidth_meV": null, "mean_spins_with_what_they_induce_μB": {"Ni": 2.0}, "chief_couplings": [{"pair": "Ni–Ni", "distance_Å": 2.85, "neighbours": 6, "spins": "33% opposed", "J_meV": 1.96}, {"pair": "Ni–Ni", "distance_Å": 4.93, "neighbours": 12, "spins": "67% opposed", "J_meV": 0.08}, {"pair": "Ni–Ni", "distance_Å": 5.7, "neighbours": 6, "spins": "67% opposed", "J_meV": -1.29}, {"pair": "Ni–Ni", "distance_Å": 5.7, "neighbours": 6, "spins": "67% opposed", "J_meV": -0.36}, {"pair": "Ni–Ni", "distance_Å": 6.37, "neighbours": 12, "spins": "33% opposed", "J_meV": 0.01}]}, "ground_state": {"method": "r²SCAN+U", "program": "dft", "energy_above_hull_meV_per_atom": 0, "magnetic_order": "antiferromagnetic"}, "notes_on_the_results": {"notes": ["They are fitted to E = −Σ J e·e over pairs of unit vectors, so a positive J favours parallel spins. There are 5 couplings, out to 6.4 Å, which take in those of longer bonds. The fit misses the energies by 0.00 meV per spin, where those energies span 11 meV per spin.", "All of one atom's couplings add up to: Ni +6.97 meV. In such a sum each counts as positive where it favours this order. In the model, parallel spins lie 2.1 meV per spin above this order, with the structure held.", "Cooled in UppASD, the model ends in a spiral or canted state, 1.3 meV per spin below this order. That gain is 26.6% of the cooled state's energy. In that state the Ni–Ni pairs at 2.85 Å that are opposed in this order have a mean cosine of +0.66, and the Ni–Ni pairs at 5.70 Å that are opposed in this order have a mean cosine of 0.00.", "In a classical Monte Carlo (UppASD) the cooled state orders at 10 K, against 37 K in mean field. Since that state isn't the collinear order that was calculated, neither of its temperatures is given as a value."]}, "run_times": {"this_property": ["r²SCAN+U single point, 11 runs (spin-polarised): from 12 s (14 atoms, 4×4×4 k-mesh) to 81 s (28 atoms, 32 k-points) on 4 vCPUs, summing to 8.1 min.", "UppASD, classical Heisenberg Monte Carlo temperature scan with the model's ground state (8 spins and 168 couplings per cell, supercells of some thousands of spins): 29 s on 16 vCPUs (AMD EPYC).", "Together these used 40 vCPU-minutes."]}}